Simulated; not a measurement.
{"formula": "SrPt2Zn2", "space_group": "I4/mmm", "property": "orbital make-up of the electronic states", "method": {"name": "r²SCAN, with Löwdin's projections of the states", "program": "our DFT code", "known_error": "In our tests on 61 crystals, our DFT code and VASP agreed within 0.05 eV on a centre and 1 point on a share nine times in ten, but another choice of orbitals often changes a share by 10 to 60% of itself, and typically moves a centre by 0.1 eV, or by 0.3 for an early metal's d and 0.7 for a metal's p."}, "notes": ["Our DFT code projects the states on free atoms' orbitals, made orthogonal by Löwdin's method, and our own script averages over energy, so counts and shares are approximate.", "A shell's centre is the mean energy of the middle 80% of its filled states, over all its element's atoms, and its marks are the means around their 10% and 90% points. Its count includes its share of the bonds, so a formally empty shell has one too.", "In our tests against measurement (in arXiv:1505.05245 and arXiv:2007.11150), r²SCAN put the d states of Zn and Cd 1.6 to 3.2 eV too high.", "Energies are from the Fermi level, and states are counted down to −12 eV, or −17 for Zn 3d. A shell may have gaps between its marks, so its centre is a mean and needn't be a level. Weight in a distant band can pull a mark far out, and the centre too.", "Densities of states are of both spins, and are converged to about 5%, except beside narrow peaks and in dips. Those at the Fermi level are averaged over about 0.1 eV, so beside a steep edge they take in its tail.", "The empty d shell of Sr is projected on for the shares, and not for the counts.", "The d shell of Sr is wide enough to take in part of the neighbours' states, so its weight at the Fermi level can be too high.", "These states are calculated without spin–orbit coupling, which would split Pt 5d."], "caution": "Some of these results are doubtful; see the notes after them.", "structure": {"cell": {"a": 4.247, "c": 21.556}, "sites": [["Sr", "4e", 0, 0, 0.1308], ["Pt", "4d", 0, 0.5, 0.25], ["Pt", "4e", 0, 0, 0.4334], ["Zn", "4c", 0, 0.5, 0], ["Zn", "4e", 0, 0, 0.3161]], "relaxed_in": "r²SCAN", "starting_structure": "a calculated one from the Alexandria database"}, "values": {"filled_shells": {"Pt 5d": {"electrons_per_atom": 9.4, "centre_eV": -3.06, "lower_mark_eV": -5.1, "upper_mark_eV": -1.8}, "Zn 3d": {"electrons_per_atom": 10.0, "centre_eV": -7.25, "lower_mark_eV": -7.6, "upper_mark_eV": -6.6}}, "states_at_the_fermi_level_per_eV_per_atom": 0.29, "mean_states_per_eV_per_atom_in_ranges_from_the_fermi_level": {"−1.5 to 0 eV": 0.34, "−0.3 to 0 eV": 0.31, "0 to 0.3 eV": 0.26, "0 to 1.5 eV": 0.4}, "shares_at_the_fermi_level_percent": {"Sr 4d": 21, "Pt 5d": 17, "Zn 3d": 1, "the rest": 61}, "states_at_the_fermi_level_per_eV_per_atom_of_its_element": {"Sr 4d": 0.3, "Pt 5d": 0.12, "Zn 3d": 0.007}}, "ground_state": {"method": "r²SCAN", "program": "our DFT code", "energy_above_hull_meV_per_atom": 11, "magnetic_order": "none"}, "notes_on_the_results": {"notes": ["Within 1.5 eV of the Fermi level the density of states, per eV and atom and averaged over about 0.1 eV, is highest (0.59) at +1.25 eV. Within 1.5 eV of the Fermi level it is lowest (0.22) at −0.35 eV.", "The rest of the states lies in shells that aren't named, such as most elements' outer s, or in no orbital, as between the atoms. At the Fermi level it is so large that the named shells are a poor description. Most metals' empty p shells aren't projected on, so their neighbours' counts and shares take in part of that weight."]}, "run_times": {"this_property": ["Our DFT code, r²SCAN single point with density of states, 2 runs (10 atoms, 9×9×9 k-mesh, 16×16×16 k-mesh for the density of states): 18 to 44 s each on 16 vCPUs.", "Of these, the runs added for the analysis of the shells (methods run: r²SCAN) used 12 vCPU-minutes.", "Of these, the runs added for the analysis of the Fermi level (methods run: r²SCAN) used 4.8 vCPU-minutes.", "A calculation may also rest on runs that weren't added for it."]}}